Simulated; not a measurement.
{"material": "Ag(001) on Sn-ended Ti₂SnC(0001) (211 MAX structure)", "family": "metal films on conducting carbides and nitrides", "design": {"metal": "Ag(001)", "substrate": "Ti2SnC(0001):Sn"}, "interface": "Ag(001) on Sn-ended Ti₂SnC(0001) (211 MAX structure)", "metal_structure": "fcc", "model": "A clean film on a clean face, at 0 K. It is strained to a common cell with at least six of its atoms to a layer, and never to a smaller one or a multiple of that, even where the two lattices match, so it usually meets the face at many different sites. The work of adhesion is the work to part them, or twice the metal's surface energy if that is less. The contact angle follows from it by the Young–Dupré equation.", "method": "r²SCAN+rVV10 with PAW at 450 eV, in the DFT code. The learned potential PET-MAD searched for the face's reconstruction and the film's placing, and DFT relaxed the lowest that it found, with the ceramic's lower half held and the film's outer layers rigid. There is no dipole correction. Each material's crystal and surface energy, and an insulator's band edges, were calculated once beforehand, and aren't among this design's timed runs.", "check_against_measurements": {"summary": "The work of adhesion was compared with published wetting, mostly read at second hand (Samsonov 1980, Xiao 1996, Nicholas 1998, Frage 2002, and others). Nearly all is of liquid drops, whose works were divided by 0.78, the median ratio of the liquids' measured tensions to the calculated surface energies. Only six pairs on these crystals were scored, too few for a verdict. Changes between Ag, Cu, Co and Ni on TiN were 0.89 J/m² off, against 1.68 for predicting none. The one change of substrate was 2.7 J/m² off, against a single doubtful angle for Co on ZrN, so the least change is supported only for a change of metal. On TiN and TiC, Ag, Cu, Co and Sn came out 0.5 to 1.2 J/m² too high. Pairs that reacted in the laboratory or were disputed were left out, though some are allowed here, such as Co on TiC. The angle was not scored, and the height is unchecked. Those six are all on the rock salt structure. Two that were found later, Cu on Mo₂C and Ag on Ti₂SnC, were missed by 0.1 and 0.2 J/m². The second was calculated to wet fully, so its value is just twice silver's surface energy. The other structures are unchecked, as are films of Sb, Bi and compounds.", "properties": {"work of adhesion": {"bar": "missed, with an error in a change of 1.30 J/m² where at most 0.45 was allowed, on 4 independent changes where 8 were needed", "least_change_taken_as_resolved": "1.5 J/m²"}}}, "known_limit": "The work to part is the strained film's, while the metal's surface energy is the unstrained one. The contact angle, the cap on the work of adhesion and any interface energy therefore mix the two, and may be biased where the strain changes the film's area by over 5%, as it does in this cell. The size of that bias wasn't calculated.", "warnings": ["This face's ending names its highest atoms, or an ionic crystal's highest cation, which needn't make up its whole outer plane."], "work_of_adhesion_J_per_m2": 1.98, "work_to_part_J_per_m2": 1.98, "work_to_part_before_sides_relax_J_per_m2": 2.09, "work_to_part_by_PET_MAD_J_per_m2": 1.45, "given_back_as_sides_relax_J_per_m2": {"film": 0.01, "ceramic": 0.1}, "contact_angle_degrees": 58, "metal_surface_energy_J_per_m2": 1.29, "ceramic_surface_energy_mean_of_both_faces_J_per_m2": 2.21, "first_layer_above_highest_ceramic_atom_angstrom": 2.42, "first_layer_to_nearest_ceramic_atom": {"Ag–Ti": {"least_angstrom": 4.79, "mean_angstrom": 4.92, "film_atoms": 10, "film_atoms_near_the_least": 10, "near_means_within_angstrom": 0.35}, "Ag–C": {"least_angstrom": 5.98, "mean_angstrom": 6.02, "film_atoms": 10, "film_atoms_near_the_least": 10, "near_means_within_angstrom": 0.35}, "Ag–Sn": {"least_angstrom": 2.84, "mean_angstrom": 2.88, "film_atoms": 10, "film_atoms_near_the_least": 10, "near_means_within_angstrom": 0.35}}, "in_the_top_angstrom_of_a_cell_of_the_bare_face": "1 Sn", "area_angstrom2": 77.6, "film_principal_strains": [-0.0143, -0.0515], "angle_as_laid_between_film_shortest_in_plane_bond_and_face_shortest_repeat_degrees": 0.0, "k_mesh": [5, 2, 1], "crystals": ["Ti₂SnC is indexed in P63/mmc, with a = 3.156 Å, c = 13.692 Å, as DFT relaxed it. It started from the Materials Project's entry mp-3871, which PET-MAD relaxed first."], "structure_relaxed_by_PET_MAD": {"cell_angstrom": [[0.0, 5.467, 0.0], [-14.203, -2.733, 0.0], [0.0, 0.0, 31.297]], "elements": ["Ti", "Ti", "Ti", "Ti", "Ti", "Ti", "Ti", "Ti", "Ti", "C", "C", "C", "C", "C", "C", "C", "C", "C", "Ti", "Ti", "Ti", "Ti", "Ti", "Ti", "Ti", "Ti", "Ti", "Sn", "Sn", "Sn", "Sn", "Sn", "Sn", "Sn", "Sn", "Sn", "Ti", "Ti", "Ti", "Ti", "Ti", "Ti", "Ti", "Ti", "Ti", "C", "C", "C", "C", "C", "C", "C", "C", "C", "Ti", "Ti", "Ti", "Ti", "Ti", "Ti", "Ti", "Ti", "Ti", "Sn", "Sn", "Sn", "Sn", "Sn", "Sn", "Sn", "Sn", "Sn", "Ag", "Ag", "Ag", "Ag", "Ag", "Ag", "Ag", "Ag", "Ag", "Ag", "Ag", "Ag", "Ag", "Ag", "Ag", "Ag", "Ag", "Ag", "Ag", "Ag", "Ag", "Ag", "Ag", "Ag", "Ag", "Ag", "Ag", "Ag", "Ag", "Ag", "Ag", "Ag", "Ag", "Ag", "Ag", "Ag", "Ag", "Ag", "Ag", "Ag"], "positions_angstrom": [[-12.624, 1.822, 5.5], [-9.468, 1.822, 5.5], [-11.046, -0.911, 5.5], [-6.312, 1.822, 5.5], [-7.89, -0.911, 5.5], [-3.156, 1.822, 5.5], [-4.734, -0.911, 5.5], [-14.202, -0.911, 5.5], [-1.578, 4.556, 5.5], [-12.624, 0.0, 6.545], [-9.468, 0.0, 6.545], [-11.046, 2.733, 6.545], [-6.312, 0.0, 6.545], [-7.89, 2.733, 6.545], [-3.156, 0.0, 6.545], [-4.734, 2.733, 6.545], [-14.202, -2.733, 6.545], [-1.578, 2.733, 6.545], [-11.046, 0.912, 7.696], [-7.89, 0.912, 7.696], [-9.468, -1.822, 7.696], [-4.734, 0.912, 7.696], [-6.312, 3.645, 7.696], [-1.578, 0.912, 7.696], [-3.156, 3.645, 7.696], [-12.624, -1.822, 7.696], [-14.202, 0.912, 7.696], [-12.624, 1.822, 10.012], [-9.468, 1.822, 10.012], [-11.046, -0.911, 10.012], [-6.312, 1.822, 10.012], [-7.89, -0.911, 10.012], [-3.156, 1.822, 10.012], [-4.734, -0.911, 10.012], [0.0, 1.822, 10.012], [-1.578, 4.556, 10.012], [-11.048, 0.915, 12.347], [-7.89, 0.915, 12.348], [-9.47, -1.822, 12.348], [-4.733, 0.914, 12.348], [-6.316, 3.646, 12.348], [-1.578, 0.913, 12.348], [-3.16, 3.648, 12.348], [-12.625, -1.822, 12.348], [-0.003, 3.648, 12.348], [-12.627, 0.004, 13.468], [-9.47, 0.004, 13.468], [-11.048, 2.731, 13.478], [-6.314, 0.003, 13.47], [-7.893, 2.732, 13.477], [-3.158, 0.001, 13.473], [-4.737, 2.734, 13.474], [-0.002, -0.0, 13.476], [-1.58, 2.736, 13.47], [-12.63, 1.818, 14.589], [-9.469, 1.818, 14.589], [-11.048, -0.906, 14.58], [-6.309, 1.82, 14.589], [-7.897, -0.906, 14.583], [-3.152, 1.824, 14.587], [-4.743, -0.909, 14.586], [0.003, 1.827, 14.584], [-1.586, 4.554, 14.589], [-11.051, 0.915, 17.036], [-7.873, 0.918, 17.029], [-9.483, -1.793, 16.898], [-4.705, 0.925, 16.982], [-6.345, 3.668, 16.926], [-1.551, 0.932, 16.934], [-3.193, 3.661, 16.973], [-12.614, -1.794, 16.901], [-14.228, 0.919, 17.022], [-3.955, 4.911, 19.427], [-6.785, 4.903, 19.433], [-9.61, 4.905, 19.422], [-12.431, 4.903, 19.424], [-15.258, 4.904, 19.433], [-3.888, 7.645, 19.422], [-6.724, 7.637, 19.388], [-9.589, 2.167, 19.343], [-12.466, 2.166, 19.347], [-15.325, 2.172, 19.396], [-2.502, 3.543, 21.585], [-5.349, 3.54, 21.591], [-8.19, 3.535, 21.586], [-11.021, 3.534, 21.582], [-13.853, 3.536, 21.588], [-2.494, 6.274, 21.59], [-5.341, 6.276, 21.583], [-8.185, 6.278, 21.57], [-11.022, 6.28, 21.563], [-13.859, 6.278, 21.573], [-3.92, 4.904, 23.76], [-6.761, 4.904, 23.76], [-9.601, 4.904, 23.76], [-12.442, 4.904, 23.76], [-15.282, 4.904, 23.76], [-3.92, 7.637, 23.76], [-6.761, 7.637, 23.76], [-9.601, 2.17, 23.76], [-12.442, 2.17, 23.76], [-15.282, 2.17, 23.76], [-2.5, 3.537, 25.797], [-5.34, 3.537, 25.797], [-8.181, 3.537, 25.797], [-11.021, 3.537, 25.797], [-13.862, 3.537, 25.797], [-2.5, 6.27, 25.797], [-5.34, 6.27, 25.797], [-8.181, 6.27, 25.797], [-11.021, 6.27, 25.797], [-13.862, 6.27, 25.797]]}, "structure_relaxed_by_DFT": {"cell_angstrom": [[0.0, 5.467, 0.0], [-14.203, -2.733, 0.0], [0.0, 0.0, 31.297]], "elements": ["Ti", "Ti", "Ti", "Ti", "Ti", "Ti", "Ti", "Ti", "Ti", "C", "C", "C", "C", "C", "C", "C", "C", "C", "Ti", "Ti", "Ti", "Ti", "Ti", "Ti", "Ti", "Ti", "Ti", "Sn", "Sn", "Sn", "Sn", "Sn", "Sn", "Sn", "Sn", "Sn", "Ti", "Ti", "Ti", "Ti", "Ti", "Ti", "Ti", "Ti", "Ti", "C", "C", "C", "C", "C", "C", "C", "C", "C", "Ti", "Ti", "Ti", "Ti", "Ti", "Ti", "Ti", "Ti", "Ti", "Sn", "Sn", "Sn", "Sn", "Sn", "Sn", "Sn", "Sn", "Sn", "Ag", "Ag", "Ag", "Ag", "Ag", "Ag", "Ag", "Ag", "Ag", "Ag", "Ag", "Ag", "Ag", "Ag", "Ag", "Ag", "Ag", "Ag", "Ag", "Ag", "Ag", "Ag", "Ag", "Ag", "Ag", "Ag", "Ag", "Ag", "Ag", "Ag", "Ag", "Ag", "Ag", "Ag", "Ag", "Ag", "Ag", "Ag", "Ag", "Ag"], "positions_angstrom": [[-12.624, 1.822, 5.5], [-9.468, 1.822, 5.5], [-11.046, -0.911, 5.5], [-6.312, 1.822, 5.5], [-7.89, -0.911, 5.5], [-3.156, 1.822, 5.5], [-4.734, -0.911, 5.5], [-14.202, -0.911, 5.5], [-1.578, 4.556, 5.5], [-12.624, 0.0, 6.545], [-9.468, 0.0, 6.545], [-11.046, 2.733, 6.545], [-6.312, 0.0, 6.545], [-7.89, 2.733, 6.545], [-3.156, 0.0, 6.545], [-4.734, 2.733, 6.545], [-14.202, -2.733, 6.545], [-1.578, 2.733, 6.545], [-11.046, 0.912, 7.696], [-7.89, 0.912, 7.696], [-9.468, -1.822, 7.696], [-4.734, 0.912, 7.696], [-6.312, 3.645, 7.696], [-1.578, 0.912, 7.696], [-3.156, 3.645, 7.696], [-12.624, -1.822, 7.696], [-14.202, 0.912, 7.696], [-12.624, 1.822, 10.012], [-9.468, 1.822, 10.012], [-11.046, -0.911, 10.012], [-6.312, 1.822, 10.012], [-7.89, -0.911, 10.012], [-3.156, 1.822, 10.012], [-4.734, -0.911, 10.012], [0.0, 1.822, 10.012], [-1.578, 4.556, 10.012], [-11.046, 0.908, 12.324], [-7.889, 0.907, 12.325], [-9.468, -1.831, 12.324], [-4.733, 0.905, 12.325], [-6.313, 3.636, 12.325], [-1.577, 0.903, 12.325], [-3.157, 3.638, 12.325], [-12.624, -1.831, 12.324], [-0.001, 3.64, 12.324], [-12.624, -0.007, 13.442], [-9.468, -0.007, 13.442], [-11.046, 2.724, 13.448], [-6.312, -0.008, 13.445], [-7.89, 2.724, 13.448], [-3.155, -0.009, 13.447], [-4.734, 2.724, 13.447], [0.001, -0.009, 13.448], [-1.578, 2.725, 13.445], [-12.625, 1.808, 14.558], [-9.468, 1.808, 14.558], [-11.046, -0.918, 14.544], [-6.31, 1.81, 14.557], [-7.893, -0.918, 14.547], [-3.153, 1.812, 14.552], [-4.737, -0.921, 14.551], [0.003, 1.815, 14.547], [-1.58, 4.543, 14.556], [-11.047, 0.891, 16.949], [-7.884, 0.898, 16.946], [-9.474, -1.81, 16.85], [-4.72, 0.902, 16.913], [-6.328, 3.648, 16.872], [-1.563, 0.915, 16.878], [-3.172, 3.635, 16.904], [-12.618, -1.81, 16.853], [-14.211, 0.898, 16.939], [-3.903, 4.933, 19.383], [-6.743, 4.942, 19.389], [-9.59, 4.923, 19.395], [-12.439, 4.919, 19.396], [-15.291, 4.94, 19.391], [-3.938, 7.667, 19.382], [-6.78, 7.673, 19.364], [-9.616, 2.182, 19.328], [-12.443, 2.179, 19.329], [-15.272, 2.204, 19.364], [-2.518, 3.555, 21.53], [-5.359, 3.554, 21.532], [-8.193, 3.545, 21.529], [-11.02, 3.535, 21.528], [-13.847, 3.542, 21.53], [-2.481, 6.287, 21.532], [-5.326, 6.289, 21.53], [-8.176, 6.284, 21.524], [-11.024, 6.277, 21.52], [-13.872, 6.281, 21.525], [-3.921, 4.909, 23.677], [-6.761, 4.909, 23.677], [-9.602, 4.909, 23.677], [-12.442, 4.909, 23.677], [-15.283, 4.909, 23.677], [-3.921, 7.642, 23.677], [-6.761, 7.642, 23.677], [-9.602, 2.176, 23.677], [-12.442, 2.176, 23.677], [-15.283, 2.176, 23.677], [-2.5, 3.542, 25.715], [-5.341, 3.542, 25.715], [-8.182, 3.542, 25.715], [-11.022, 3.542, 25.715], [-13.862, 3.542, 25.715], [-2.5, 6.276, 25.715], [-5.341, 6.276, 25.715], [-8.182, 6.276, 25.715], [-11.022, 6.276, 25.715], [-13.862, 6.276, 25.715]]}, "run_times": ["search of a film's placings with PET-MAD (112 atoms): 75 s on 16 vCPUs (AMD EPYC).", "r²SCAN+rVV10 relaxation of a slab, 5 runs (40 to 112 atoms): 49 to 268 s each on 16 vCPUs (AMD EPYC, Intel Xeon)."]}